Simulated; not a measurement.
{"material": "amorphous Al₄₅Y₃₇Si₁₈ oxynitride with 31% N", "family": "silicate glasses and oxynitrides", "design": {"base": "Al", "second": "Si", "second_percent": 18, "third": "Y", "third_percent": 37, "fourth": null, "fourth_percent": 0, "nitrogen": 31}, "nominal_atomic_percent": {"Al": 18.93, "N": 17.96, "O": 39.97, "Si": 7.57, "Y": 15.57}, "method": "One cell of this glass, which learned potentials quenched from the melt and DFT then relaxed. One cell's values scatter about the glass's. Springs kept the hot anions from pairing. So fast a quench leaves more disorder than a real glass has, and the composition may really crystallise or unmix. VASP then calculated the cells in r²SCAN+rVV10 at one k-point, without spin. A cell counts as relaxed if no force is over 0.15 eV/Å. A learned potential proposes how the ions follow a strain or a field, and directions in which it slides are pinned. That can leave one cell's modulus a fifth too high. The moduli are Voigt's averages, an upper bound. Neighbours are counted within 1.32 times the cation's usual distance to its three nearest anions, and their means are over the cations. The mean bond length averages each kind of bond's median. The formation energy is from the elements' crystals and molecules, whose runs had their own cutoff and k-meshes, with no correction. The electrons' responses are plain r²SCAN's. The spectrum is of independent electrons on a finer mesh, with the empty bands raised by HSE06's shift. Tauc's line is fitted where α is 30,000 to 200,000 per cm, and no gap is given where it ends well below the cells' lowest transitions. The index is at 633 nm, from ε∞ in a finite field, with that spectrum's dispersion.", "check_against_measurements": {"summary": "Against measurements on dense films and bulk glasses of oxides and oxynitrides, this method's mean error, and its root-mean-square error in a change, were: density 1% low and 5% (45 cases); Young's modulus 18% low and 21% (29 cases); index 1% high and 3% (34 cases); dielectric constant κ 3% low and 37% (76 cases); Tauc gap 13% low and 23% (31 cases, and 1 with no value). Over amorphous materials of all sorts, they were 1% high and 2% for 50 bond lengths, and 1% high and 13% for 53 coordination numbers. No formation energy or thermal conductivity was compared.", "properties": {"density": {"bar": "met", "least_change_taken_as_resolved": "12%"}, "Young's modulus": {"bar": "missed, with an error in a change of 21% (23% among films), against a bar of 11% and 64% for predicting no change", "least_change_taken_as_resolved": "26%"}, "refractive index": {"bar": "missed, with an error in a change of 4.1% among films, against a bar of 3.5% and 19% for predicting no change", "least_change_taken_as_resolved": "7%"}, "dielectric constant κ": {"bar": "missed, with an error in a change of 37% (45% among films), against a bar of 15% and 90% for predicting no change", "least_change_taken_as_resolved": "57%"}, "Tauc gap": {"bar": "missed, with an error in a change of 23%, against a bar of 9% and 39% for predicting no change", "least_change_taken_as_resolved": "26%"}, "mean bond length": {"bar": "missed, with an error in a change of 2.7% among films, against a bar of 2% and 22% for predicting no change", "least_change_taken_as_resolved": "4%"}, "mean coordination number": {"bar": "missed, with an error in a change of 13% (15% among films), against a bar of 10% and 69% for predicting no change", "least_change_taken_as_resolved": "17%"}}}, "atoms_in_the_cell": {"Al": 19, "N": 18, "O": 40, "Si": 8, "Y": 15}, "density_g_per_cm3": 3.95, "youngs_modulus_gpa": 129.674, "mean_coordination": 4.881, "mean_bond_length_angstrom": 2.043, "formation_energy_ev_per_atom": -2.809, "static_dielectric_constant": 12.303, "refractive_index": 1.922, "tauc_gap_ev": 4.581, "bulk_modulus_gpa": 122.773, "shear_modulus_gpa": 48.972, "electronic_dielectric_constant": 3.592, "hse06_gap_between_levels_at_gamma_ev": 4.315, "failures": [], "structure_from_the_learned_potential": {"cubic_cell_side_angstrom": 10.76, "positions_angstrom": {"Al": [[2.821, 7.468, 6.79], [10.399, 3.577, 4.774], [2.89, 1.174, 6.785], [5.448, 1.971, 0.924], [5.218, 5.951, 7.67], [9.655, 3.837, 10.059], [10.477, 7.949, 7.268], [4.408, 9.446, 5.895], [5.66, 4.617, 1.885], [1.878, 2.385, 9.662], [8.335, 6.423, 8.839], [2.438, 0.754, 1.382], [7.723, 7.284, 2.563], [8.207, 3.054, 1.198], [6.66, 4.021, 6.254], [8.218, 8.638, 9.937], [6.95, 8.766, 5.044], [10.072, 5.513, 2.135], [9.6, 9.085, 4.457]], "N": [[2.423, 9.757, 2.038], [5.194, 2.72, 9.942], [5.286, 8.287, 4.519], [1.199, 1.706, 2.339], [9.591, 4.233, 1.073], [4.461, 7.711, 7.589], [6.859, 6.722, 7.796], [6.533, 3.047, 1.939], [9.998, 6.367, 6.282], [9.738, 5.228, 8.869], [8.298, 7.593, 4.368], [6.321, 9.55, 6.623], [1.603, 7.893, 0.086], [1.418, 7.584, 7.939], [2.566, 3.899, 10.591], [10.381, 9.393, 6.088], [6.518, 9.031, 9.351], [8.118, 2.777, 10.08]], "O": [[9.441, 0.97, 7.246], [3.85, 10.717, 4.632], [6.852, 1.268, 8.339], [5.026, 5.18, 0.289], [4.268, 4.393, 3.044], [7.453, 5.226, 5.283], [9.811, 2.158, 4.005], [9.695, 5.187, 3.953], [6.587, 2.497, 5.451], [9.17, 1.527, 1.548], [5.08, 4.891, 6.209], [6.472, 6.049, 2.497], [2.538, 2.355, 8.039], [1.154, 4.805, 7.603], [0.405, 10.495, 8.507], [2.684, 8.753, 5.621], [1.259, 0.732, 6.147], [7.809, 6.962, 10.465], [1.064, 5.691, 2.342], [3.613, 2.299, 5.66], [0.099, 2.536, 9.702], [9.144, 9.77, 0.163], [6.151, 0.42, 0.543], [4.017, 5.042, 8.647], [3.962, 9.134, 10.544], [2.943, 6.164, 5.553], [3.706, 10.527, 7.508], [3.995, 7.571, 1.775], [8.076, 10.085, 4.477], [9.35, 7.108, 1.892], [9.264, 8.028, 8.601], [6.829, 8.631, 1.841], [6.095, 0.431, 3.301], [0.329, 8.279, 3.706], [6.778, 3.929, 7.989], [2.359, 0.794, 10.368], [1.317, 4.07, 4.646], [3.905, 1.731, 1.828], [9.763, 3.717, 6.394], [10.177, 10.47, 3.016]], "Si": [[6.131, 8.305, 7.829], [10.33, 4.947, 7.288], [8.773, 6.116, 5.08], [6.745, 2.747, 9.099], [2.918, 8.495, 0.957], [10.747, 0.037, 6.948], [10.371, 1.37, 2.697], [4.17, 4.135, 10.039]], "Y": [[2.198, 9.394, 9.054], [4.974, 6.161, 4.348], [7.549, 0.732, 6.204], [2.878, 4.08, 6.517], [1.091, 6.352, 4.441], [1.663, 10.123, 4.312], [5.231, 0.065, 9.33], [4.965, 2.082, 3.968], [1.369, 5.964, 9.552], [9.405, 0.907, 9.54], [0.052, 8.727, 1.5], [5.67, 7.452, 0.185], [2.21, 3.781, 2.184], [4.739, 9.584, 2.863], [7.717, 10.663, 2.096]]}}, "structure_relaxed_by_dft": {"cubic_cell_side_angstrom": 10.76, "positions_angstrom": {"Al": [[2.822, 7.469, 6.784], [10.394, 3.573, 4.771], [2.885, 1.174, 6.773], [5.451, 1.974, 0.924], [5.207, 5.96, 7.677], [9.661, 3.831, 10.068], [10.469, 7.948, 7.278], [4.406, 9.441, 5.896], [5.661, 4.623, 1.887], [1.862, 2.374, 9.651], [8.322, 6.416, 8.85], [2.443, 0.757, 1.373], [7.73, 7.282, 2.557], [8.215, 3.059, 1.211], [6.652, 4.029, 6.259], [8.223, 8.642, 9.942], [6.955, 8.766, 5.043], [10.088, 5.518, 2.137], [9.609, 9.084, 4.456]], "N": [[2.425, 9.76, 2.025], [5.194, 2.719, 9.936], [5.286, 8.292, 4.526], [1.196, 1.709, 2.318], [9.619, 4.22, 1.085], [4.456, 7.727, 7.589], [6.85, 6.725, 7.809], [6.534, 3.05, 1.941], [9.991, 6.364, 6.285], [9.724, 5.221, 8.871], [8.304, 7.59, 4.366], [6.333, 9.55, 6.622], [1.604, 7.889, 0.078], [1.412, 7.577, 7.931], [2.559, 3.884, 10.587], [10.376, 9.385, 6.094], [6.525, 9.045, 9.351], [8.112, 2.793, 10.097]], "O": [[9.433, 0.967, 7.228], [3.846, 10.716, 4.626], [6.876, 1.263, 8.357], [5.019, 5.18, 0.293], [4.273, 4.396, 3.043], [7.442, 5.23, 5.277], [9.811, 2.15, 4.008], [9.7, 5.185, 3.952], [6.574, 2.504, 5.459], [9.166, 1.529, 1.554], [5.076, 4.894, 6.221], [6.474, 6.055, 2.487], [2.541, 2.348, 8.033], [1.147, 4.796, 7.604], [0.399, 10.487, 8.509], [2.678, 8.75, 5.614], [1.254, 0.727, 6.146], [7.807, 6.968, 10.474], [1.08, 5.703, 2.352], [3.606, 2.302, 5.648], [0.085, 2.526, 9.685], [9.147, 9.781, 0.164], [6.147, 0.417, 0.555], [4.008, 5.052, 8.655], [3.974, 9.123, 10.541], [2.947, 6.162, 5.555], [3.715, 10.531, 7.487], [3.998, 7.57, 1.783], [8.088, 10.077, 4.469], [9.359, 7.106, 1.891], [9.254, 8.024, 8.602], [6.833, 8.637, 1.848], [6.107, 0.433, 3.326], [0.33, 8.277, 3.708], [6.786, 3.926, 7.989], [2.368, 0.786, 10.359], [1.317, 4.063, 4.646], [3.909, 1.728, 1.828], [9.75, 3.723, 6.386], [10.191, 10.469, 3.019]], "Si": [[6.134, 8.312, 7.833], [10.319, 4.944, 7.293], [8.772, 6.112, 5.078], [6.748, 2.752, 9.107], [2.92, 8.493, 0.955], [10.742, 0.029, 6.946], [10.373, 1.369, 2.693], [4.163, 4.133, 10.043]], "Y": [[2.206, 9.391, 9.042], [4.981, 6.165, 4.354], [7.541, 0.737, 6.186], [2.875, 4.079, 6.511], [1.087, 6.357, 4.456], [1.67, 10.127, 4.305], [5.222, 0.071, 9.338], [4.966, 2.088, 3.968], [1.385, 5.953, 9.553], [9.361, 0.907, 9.514], [0.058, 8.731, 1.495], [5.672, 7.455, 0.195], [2.207, 3.784, 2.201], [4.747, 9.595, 2.858], [7.723, 10.664, 2.097]]}}, "run_times": ["melt and quench on the learned potential PET-MAD-S 1.6 (with VASP's single points, to correct its pressure), 6 runs (95 to 100 atoms): 6,523 to 12,096 s each on 4 vCPUs (AMD EPYC).", "r²SCAN+rVV10 relaxation in VASP, 6 runs (95 to 100 atoms): 328 to 1,063 s each on 16 vCPUs (AMD EPYC, Intel Xeon).", "r²SCAN response to a field in VASP, 4 runs (95 to 100 atoms): 814 to 2,170 s each on 16 vCPUs (AMD EPYC, Intel Xeon).", "r²SCAN+rVV10 force constants in VASP, 4 runs (95 to 100 atoms): 464 to 893 s each on 16 vCPUs (AMD EPYC).", "r²SCAN+rVV10 elastic constants in VASP, 6 runs (95 to 100 atoms): 725 to 1,142 s each on 16 vCPUs (AMD EPYC).", "HSE06 levels in VASP, 4 runs (95 to 100 atoms): 112 to 223 s each on 16 vCPUs (AMD EPYC, Intel Xeon).", "r²SCAN optical spectrum in VASP, 4 runs (95 to 100 atoms): 578 to 879 s each on 16 vCPUs (AMD EPYC, Intel Xeon)."]}